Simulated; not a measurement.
{"formula": "Rb6UMo4O18", "space_group": "C2/c", "property": "relaxed structure and formation energy", "method": {"name": "r²SCAN", "program": "dft", "known_error": "On compounds of Pa to Cm in our tests, with or without rVV10, it missed over 50 measured formation enthalpies by 0.07 to 0.08 eV per atom and 147 volumes by 2.2% on average. Its competing phases and elements may have used any of our builds. Put on one zero, their energies agreed within 0.13 meV per atom in nine of ten, but about one magnetic run in fifty ended in another state."}, "notes": ["A learned potential took the relaxation's first steps, and DFT finished it. No distortion of lower symmetry was looked for, except any that an order of spins or orbitals brings, so the crystal may be unstable against one.", "The values with spin–orbit coupling rest on a further run, with no atom moved. All the others leave it out. With Pa to Cm we haven't tested the coupling's effect on the formation energy against measurement, and it can differ much between functionals and between programs.", "The hull is built from a list of measured and predicted phases of these elements, in the same method. Most of those were relaxed by a learned potential and then loosely by DFT, which in a few left the potential's cell as it was.", "In our tests the cohesive energies of 22 transition metals missed by 0.4 eV per atom on average, and a compound carries its elements' errors in proportion.", "In our tests the cohesive energies of Th to Cm missed by up to 1 eV per atom.", "A label such as Rb1 counts that element's sites, in the structure's order.", "The formation energy is relative to bcc Rb, α-U, bcc Mo and O₂ molecules.", "Our list of phases has no other structure of this formula, so none was compared.", "Uranium has no stable isotope, so this crystal is radioactive.", "Where empty 5f levels set the gap, that in r²SCAN can be far narrower than a hybrid functional's, and we haven't tested it against measurement.", "With spin–orbit coupling a gap in r²SCAN is usually too narrow, so it needn't be nearer the real one than the gap without."], "caution": "Some of these results are doubtful; see the notes after them.", "values": {"formation_energy_eV_per_atom": -2.42, "energy_above_hull_meV_per_atom": 0, "cohesive_energy_eV_per_atom": 5.3, "band_gap_eV": 2.75, "gap_is_direct": true, "least_direct_gap_eV": 2.75, "density_g_per_cm3": 4.27, "volume_Å3_per_atom": 19.06, "magnetic_order": "none", "formation_energy_with_spin_orbit_eV_per_atom": -2.425, "band_gap_with_spin_orbit_eV": 2.5, "least_direct_gap_with_spin_orbit_eV": 2.5, "dimensions_of_bonding": 3, "is_polar": false, "nearest_neighbours_Å": {"Mo–O": 1.74, "U–O": 1.82, "Rb–O": 2.79}, "neighbours": {"Rb1": "10 O at 2.93 to 3.39 Å [2 more O at 3.90 Å]", "Rb2": "8 O at 2.84 to 3.12 Å", "Rb3": "9 O at 2.90 to 3.60 Å", "Rb4": "8 O at 2.79 to 3.49 Å [1 more O at 3.65 Å]", "U": "6 O (2 at 1.82, 2 at 2.26 and 2 at 2.27 Å, the nearest two 180° apart) [UO₆ octahedron, uneven bonds]", "Mo1 and Mo2": "4 O at 1.74 to 1.85 Å [MoO₄ tetrahedron]", "O1": "1 U at 1.82 Å and 3 Rb (1 at 2.91, 1 at 3.09 and 1 at 3.17 Å)", "O2 and O9": "1 Mo at 1.75 to 1.76 Å and 4 Rb at 2.84 to 3.49 Å", "O3": "1 Mo at 1.75 Å and 3 Rb (1 at 2.85, 1 at 2.92 and 1 at 3.39 Å)", "O4": "1 Mo at 1.85 Å, 1 U at 2.26 Å and 2 Rb at 3.04 and 3.15 Å", "O5": "1 Mo at 1.85 Å, 1 U at 2.27 Å and 2 Rb at 3.23 and 3.60 Å", "O6 and O8": "1 Mo at 1.74 Å and 3 Rb at 2.79 to 3.22 Å", "O7": "1 Mo at 1.75 Å and 2 Rb at 2.94 and 2.99 Å"}, "shortest_distances_of_other_pairs_Å": {"U–Mo": 3.67, "Rb–Mo": 3.69, "Rb–Rb": 3.75}, "lowest_mixture_of_other_formulas": [{"formula": "Rb6U2Mo4O21", "space_group": "P-1", "share_of_atoms": 0.569, "formation_energy_eV_per_atom": -2.528, "structure_is_from": "the Materials Project"}, {"formula": "Rb2MoO4", "space_group": "C2/m", "share_of_atoms": 0.241, "formation_energy_eV_per_atom": -2.275, "structure_is_from": "the Materials Project"}, {"formula": "Rb2Mo2O7", "space_group": "P-1", "share_of_atoms": 0.19, "formation_energy_eV_per_atom": -2.245, "structure_is_by_analogy": true}], "energy_above_that_mixture_meV_per_atom": -7}, "structure": {"cell": {"a": 17.332, "b": 11.522, "c": 13.984, "beta": 127.67}, "sites": [["Rb", "4e", 0, 0.1822, 0.25], ["Rb", "4e", 0, 0.508, 0.25], ["Rb", "8f", 0.1407, 0.1753, 0.8361], ["Rb", "8f", 0.2126, 0.3613, 0.6671], ["U", "4a", 0, 0, 0], ["Mo", "8f", 0.064, 0.3139, 0.0452], ["Mo", "8f", 0.2381, 0.0596, 0.572], ["O", "8f", 0.0039, 0.0394, 0.877], ["O", "8f", 0.0104, 0.3057, 0.8909], ["O", "8f", 0.0168, 0.384, 0.4385], ["O", "8f", 0.0808, 0.1639, 0.101], ["O", "8f", 0.1432, 0.0955, 0.5889], ["O", "8f", 0.1671, 0.3399, 0.3499], ["O", "8f", 0.1769, 0.3839, 0.1241], ["O", "8f", 0.1869, 0.0636, 0.419], ["O", "8f", 0.2157, 0.4189, 0.8747]], "relaxed_in": "r²SCAN", "before_relaxation": {"source": "a calculated one from the Materials Project", "space_group": "C2/c", "cell": {"a": 17.665, "b": 11.781, "c": 14.394, "beta": 127.77}, "sites": [["Rb", "4e", 0, 0.1803, 0.25], ["Rb", "4e", 0, 0.5083, 0.25], ["Rb", "8f", 0.1411, 0.1742, 0.8349], ["Rb", "8f", 0.213, 0.3658, 0.6662], ["U", "4a", 0, 0, 0], ["Mo", "8f", 0.0625, 0.3117, 0.0429], ["Mo", "8f", 0.2373, 0.0578, 0.5703], ["O", "8f", 0.0008, 0.0395, 0.8761], ["O", "8f", 0.0084, 0.3073, 0.8899], ["O", "8f", 0.0168, 0.3814, 0.4388], ["O", "8f", 0.0786, 0.1617, 0.0966], ["O", "8f", 0.1418, 0.0913, 0.586], ["O", "8f", 0.1688, 0.3413, 0.3526], ["O", "8f", 0.1756, 0.3806, 0.1217], ["O", "8f", 0.1871, 0.0613, 0.4191], ["O", "8f", 0.2149, 0.4187, 0.8751]]}}, "notes_on_the_results": {"notes": ["Through its 6 O, U shares corners with 4 Mo. Through its 4 O, each Mo shares a corner with 1 U. That count leaves out Rb.", "The Rb₂Mo₂O₇ in the mixture lies 6 meV per atom below a measured form, which is in space group Ama2 (COD 2015445).", "The relaxed crystal is itself among the listed phases, one from the Materials Project, and the Materials Project or the COD lists a sample in its space group.", "No moments survive from a start with parallel spins.", "The band gap is direct, at the zone-boundary point k = (1, 0, 0). The conduction bands are as low at Γ, to within 0.01 eV. Here k is in the reciprocal axes of the conventional cell.", "Its band edges weren't searched for again with spin–orbit coupling, so its gap with that may be too wide."]}, "run_times": {"relaxation_and_ground_state": ["The learned potential PET-OMat, first guess at the structure, which DFT may not use (58 atoms): 13 s on 4 vCPUs (AMD EPYC).", "r²SCAN single point, 3 runs (58 atoms): from 11 s (9 k-points) to 28 s (12 k-points, spin-polarised) on 16 vCPUs (AMD EPYC), summing to 66 s.", "r²SCAN relaxation (58 atoms, 12 k-points, 9 steps): 3.1 min on 16 vCPUs (AMD EPYC).", "r²SCAN single point with band energies, 2 runs (58 atoms, 12 k-points): 22 s (bands at 10 k-points) and 39 s (bands at 35 k-points) on 16 vCPUs (AMD EPYC).", "r²SCAN+SOC single point with band energies (58 atoms, 9 k-points, bands at 10 k-points): 59 s on 16 vCPUs (AMD EPYC).", "Together these used 1.7 vCPU-hours."]}}